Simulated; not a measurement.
{"formula": "ScCu", "space_group": "Pm-3m", "property": "a calculation that gave no result", "of": {"calculation": "a search for hops in a learned potential", "settings": {"ion": "Cu", "by": "vacancy"}}, "method": {"name": "a search for hops in a learned potential, for the crystal as relaxed in r²SCAN", "program": "UPET 0.3.1, and the DFT code"}, "caution": "The crystal's structure or ground state is in some doubt; see the notes after the results.", "structure": {"cell": {"a": 3.236}, "sites": [["Sc", "1a", 0, 0, 0], ["Cu", "1b", 0.5, 0.5, 0.5]], "relaxed_in": "r²SCAN", "starting_structure": "a measured one from the Crystallography Open Database"}, "ground_state": {"method": "r²SCAN", "program": "dft", "energy_above_hull_meV_per_atom": 0, "magnetic_order": "none"}, "notes_on_the_results": {"notes": ["No barrier is given for Cu by vacancies, since the lowest path that was found between Cu's own sites needs a hop of 3.24 Å, while Sc's lie 2.80 Å from them, so that a cycle of jumps through those, which isn't tried, may be lower. So DFT had no sound path to calculate. The search ran in the learned potential PET-MAD, in a supercell of 54 atoms that repeats every 9.7 Å, with the crystal's lattice held. The vacancy and its saddles were then relaxed again in a cell of 216 atoms (16.8 Å), whose energies are given. Energies are counted from the vacancy's lowest form. The lowest hop is one of 3.24 Å along ⟨100⟩, with its saddle at 2.16 eV. Of 2 candidate hops, 1 was followed to a saddle. As the potential relaxes them, without DFT, the hops that it followed to a saddle cross the crystal in all three directions at 2.16 eV, which fails a check and may be far off. That figure doesn't count as a value. Every barrier, place, length and energy here, but the perfect crystal's, comes from structures that the learned potential relaxed and DFT didn't. Within one search, any second potential only recalculates the energies, with no atom moved, and its figures aren't given here.", "The remaining notes are on the crystal's structure and ground state.", "Learned potentials relaxed some other structures of this formula and put them higher, and DFT didn't calculate them, so one may still be lower."]}, "run_times": {"this_calculation": ["The learned potential PET-MAD, relaxations and nudged elastic bands for a vacancy's hops, then single points of the smaller cell in PET-OMat (53 atoms, at least 1 path, minima and saddles relaxed again with 215 atoms): 68 s on 16 vCPUs (AMD EPYC)."]}}